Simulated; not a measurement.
{"formula": "BaCrSi4O10", "space_group": "P4/ncc", "property": "shifts of the vibrations at Γ with pressure", "method": {"name": "harmonic modes at Γ, from force constants by displacements in r²SCAN+U, in cells with 2% less and more volume, with the shape and atoms relaxed, in the same magnetic order", "program": "The DFT code, with our own scripts for the modes and their slopes", "known_error": "We haven't tested a magnet's slopes against measurement, but in 14 insulators without moments, half of 62 measured slopes, all under 10 cm⁻¹ per GPa, were met within 0.4."}, "notes": ["A Grüneisen parameter is −d ln ν/d ln V, and a slope is that times the frequency over the bulk modulus, both at zero pressure and 0 K.", "Under 50 cm⁻¹ neither a Grüneisen parameter nor a slope counts as a value, since a small error in the forces can change them much.", "In our tests, two codes' Grüneisen parameters differed by up to 0.15 for lines above 170 cm⁻¹, and mostly by up to 0.4 for those from 90 to 150, and none under 90 was compared. For a line near 90 cm⁻¹ that pressure softens fast, they were −5.9 and −4.4.", "Polar modes are taken at their transverse frequencies.", "The remaining notes are on the crystal's structure and ground state.", "In our tests on oxides, the gap in r²SCAN with a U missed measured ones by 0.5 eV on average, and was about as often too wide as too narrow.", "r²SCAN+U can choose the wrong magnetic order, or give one to a crystal that really has none."], "caution": "Some of these results are doubtful; see the notes after them.", "structure": {"origin_choice": 2, "cell": {"a": 7.546, "c": 16.19}, "sites": [["Ba", "4b", 0.75, 0.25, 0], ["Cr", "4c", 0.25, 0.25, 0.0924], ["Si", "16g", 0.0174, 0.0664, 0.3456], ["O", "8f", 0.5285, 0.4715, 0.25], ["O", "16g", 0.0035, 0.2206, 0.8631], ["O", "16g", 0.0235, 0.1139, 0.0903]], "relaxed_in": "r²SCAN+U (U = 1 eV on Cr)", "starting_structure": "a measured one from the Crystallography Open Database"}, "values": {"highest_mode_slope_cm-1_per_GPa": 8.1, "highest_mode_gruneisen_parameter": 0.53, "least_gruneisen_parameter_of_modes_from_50_cm-1": -6.5, "modes": [{"frequency_cm-1": 27, "symmetry": "A2u", "allowed_in": "infrared", "gruneisen_parameter": null, "slope_cm-1_per_GPa": null, "kinetic_energy_and_motion": "O 79%"}, {"frequency_cm-1": 30, "symmetry": "Eg", "allowed_in": "Raman", "gruneisen_parameter": null, "slope_cm-1_per_GPa": null, "kinetic_energy_and_motion": "O 45%, Si 25%, Ba 21%"}, {"frequency_cm-1": 35, "symmetry": "B2g", "allowed_in": "Raman", "gruneisen_parameter": null, "slope_cm-1_per_GPa": null, "kinetic_energy_and_motion": "O 98%"}, {"frequency_cm-1": 38, "symmetry": "B2u", "allowed_in": "neither Raman nor infrared", "gruneisen_parameter": null, "slope_cm-1_per_GPa": null, "kinetic_energy_and_motion": "O 100%"}, {"frequency_cm-1": 41, "symmetry": "Eu", "allowed_in": "infrared", "gruneisen_parameter": null, "slope_cm-1_per_GPa": null, "kinetic_energy_and_motion": "O 49%, Ba 37%"}, {"frequency_cm-1": 61, "symmetry": "Eg", "allowed_in": "Raman", "gruneisen_parameter": -4.0, "slope_cm-1_per_GPa": -2.9, "kinetic_energy_and_motion": "Ba 45%, O 38%, Si 17%"}, {"frequency_cm-1": 64, "symmetry": "B1g", "allowed_in": "Raman", "gruneisen_parameter": -3.7, "slope_cm-1_per_GPa": -2.8, "kinetic_energy_and_motion": "O 54%, Ba 36%"}, {"frequency_cm-1": 69, "symmetry": "A2g", "allowed_in": "neither Raman nor infrared", "gruneisen_parameter": -3.7, "slope_cm-1_per_GPa": -3.0, "kinetic_energy_and_motion": "O 73%, Cr 20%"}, {"frequency_cm-1": 71, "symmetry": "B1u", "allowed_in": "neither Raman nor infrared", "gruneisen_parameter": -6.5, "slope_cm-1_per_GPa": -5.4, "kinetic_energy_and_motion": "O 87%"}, {"frequency_cm-1": 74, "symmetry": "Eu", "allowed_in": "infrared", "gruneisen_parameter": -0.4, "slope_cm-1_per_GPa": -0.3, "kinetic_energy_and_motion": "Ba 40%, O 36%"}, {"frequency_cm-1": 78, "symmetry": "Eu", "allowed_in": "infrared", "gruneisen_parameter": -4.5, "slope_cm-1_per_GPa": -4.2, "kinetic_energy_and_motion": "O 85%"}, {"frequency_cm-1": 83, "symmetry": "A1u", "allowed_in": "neither Raman nor infrared", "gruneisen_parameter": -2.2, "slope_cm-1_per_GPa": -2.2, "kinetic_energy_and_motion": "O 55%, Si 22%, Ba 19%"}, {"frequency_cm-1": 86, "symmetry": "Eg", "allowed_in": "Raman", "gruneisen_parameter": 2.4, "slope_cm-1_per_GPa": 2.5, "kinetic_energy_and_motion": "O 42%, Ba 41%"}, {"frequency_cm-1": 89, "symmetry": "A2g", "allowed_in": "neither Raman nor infrared", "gruneisen_parameter": 2.3, "slope_cm-1_per_GPa": 2.4, "kinetic_energy_and_motion": "O 56%, Si 32%"}, {"frequency_cm-1": 95, "symmetry": "B2g", "allowed_in": "Raman", "gruneisen_parameter": 1.4, "slope_cm-1_per_GPa": 1.5, "kinetic_energy_and_motion": "Ba 83%"}, {"frequency_cm-1": 96, "symmetry": "Eg", "allowed_in": "Raman", "gruneisen_parameter": -1.4, "slope_cm-1_per_GPa": -1.6, "kinetic_energy_and_motion": "O 79%"}, {"frequency_cm-1": 100, "symmetry": "Eg", "allowed_in": "Raman", "gruneisen_parameter": 2.6, "slope_cm-1_per_GPa": 3.0, "kinetic_energy_and_motion": "Ba 66%, O 17%"}, {"frequency_cm-1": 100, "symmetry": "Eu", "allowed_in": "infrared", "gruneisen_parameter": 3.7, "slope_cm-1_per_GPa": 4.4, "kinetic_energy_and_motion": "Ba 63%, O 22%"}, {"frequency_cm-1": 107, "symmetry": "A1g", "allowed_in": "Raman", "gruneisen_parameter": -0.2, "slope_cm-1_per_GPa": -0.3, "kinetic_energy_and_motion": "O 62%, Si 27%"}, {"frequency_cm-1": 111, "symmetry": "B1g", "allowed_in": "Raman", "gruneisen_parameter": 2.0, "slope_cm-1_per_GPa": 2.6, "kinetic_energy_and_motion": "O 62%, Ba 34%"}, {"frequency_cm-1": 116, "symmetry": "B1u", "allowed_in": "neither Raman nor infrared", "gruneisen_parameter": -1.0, "slope_cm-1_per_GPa": -1.3, "kinetic_energy_and_motion": "O 89%"}, {"frequency_cm-1": 126, "symmetry": "B1g", "allowed_in": "Raman", "gruneisen_parameter": -0.2, "slope_cm-1_per_GPa": -0.3, "kinetic_energy_and_motion": "O 59%, Ba 29%"}, {"frequency_cm-1": 129, "symmetry": "B2u", "allowed_in": "neither Raman nor infrared", "gruneisen_parameter": 1.3, "slope_cm-1_per_GPa": 2.0, "kinetic_energy_and_motion": "O 91%"}, {"frequency_cm-1": 129, "symmetry": "A2u", "allowed_in": "infrared", "gruneisen_parameter": 2.7, "slope_cm-1_per_GPa": 4.0, "kinetic_energy_and_motion": "Ba 54%, O 33%"}, {"frequency_cm-1": 132, "symmetry": "A1u", "allowed_in": "neither Raman nor infrared", "gruneisen_parameter": 0.9, "slope_cm-1_per_GPa": 1.4, "kinetic_energy_and_motion": "Ba 52%, Cr 38%"}, {"frequency_cm-1": 137, "symmetry": "B2g", "allowed_in": "Raman", "gruneisen_parameter": 2.8, "slope_cm-1_per_GPa": 4.6, "kinetic_energy_and_motion": "O 77%, Ba 15%"}, {"frequency_cm-1": 138, "symmetry": "Eg", "allowed_in": "Raman", "gruneisen_parameter": 1.8, "slope_cm-1_per_GPa": 2.9, "kinetic_energy_and_motion": "O 44%, Cr 21%, Si 19%"}, {"frequency_cm-1": 138, "symmetry": "Eu", "allowed_in": "infrared", "gruneisen_parameter": 1.8, "slope_cm-1_per_GPa": 2.9, "kinetic_energy_and_motion": "O 41%, Ba 23%, Cr 18%"}, {"frequency_cm-1": 145, "symmetry": "A1g", "allowed_in": "Raman", "gruneisen_parameter": -0.7, "slope_cm-1_per_GPa": -1.2, "kinetic_energy_and_motion": "Cr 85%"}, {"frequency_cm-1": 150, "symmetry": "A1u", "allowed_in": "neither Raman nor infrared", "gruneisen_parameter": 0.1, "slope_cm-1_per_GPa": 0.1, "kinetic_energy_and_motion": "Cr 53%, Ba 26%"}, {"frequency_cm-1": 164, "symmetry": "A2u", "allowed_in": "infrared", "gruneisen_parameter": -1.0, "slope_cm-1_per_GPa": -1.9, "kinetic_energy_and_motion": "Cr 66%, O 25%"}, {"frequency_cm-1": 167, "symmetry": "A2g", "allowed_in": "neither Raman nor infrared", "gruneisen_parameter": -0.9, "slope_cm-1_per_GPa": -1.8, "kinetic_energy_and_motion": "Cr 58%, O 30%"}, {"frequency_cm-1": 195, "symmetry": "A2g", "allowed_in": "neither Raman nor infrared", "gruneisen_parameter": -0.12, "slope_cm-1_per_GPa": -0.3, "kinetic_energy_and_motion": "O 69%, Si 22%"}, {"frequency_cm-1": 204, "symmetry": "A2u", "allowed_in": "infrared", "gruneisen_parameter": 0.61, "slope_cm-1_per_GPa": 1.5, "kinetic_energy_and_motion": "O 63%, Si 18%"}, {"frequency_cm-1": 227, "symmetry": "A1u", "allowed_in": "neither Raman nor infrared", "gruneisen_parameter": -0.57, "slope_cm-1_per_GPa": -1.5, "kinetic_energy_and_motion": "O 94%"}, {"frequency_cm-1": 227, "symmetry": "B1u", "allowed_in": "neither Raman nor infrared", "gruneisen_parameter": 0.32, "slope_cm-1_per_GPa": 0.9, "kinetic_energy_and_motion": "O 55%, Si 45%"}, {"frequency_cm-1": 233, "symmetry": "B1g", "allowed_in": "Raman", "gruneisen_parameter": 0.48, "slope_cm-1_per_GPa": 1.3, "kinetic_energy_and_motion": "O 52%, Si 48%"}, {"frequency_cm-1": 235, "symmetry": "A1g", "allowed_in": "Raman", "gruneisen_parameter": -0.31, "slope_cm-1_per_GPa": -0.9, "kinetic_energy_and_motion": "O 97%"}, {"frequency_cm-1": 238, "symmetry": "Eu", "allowed_in": "infrared", "gruneisen_parameter": -0.14, "slope_cm-1_per_GPa": -0.4, "kinetic_energy_and_motion": "O 69%, Cr 17%"}, {"frequency_cm-1": 242, "symmetry": "Eg", "allowed_in": "Raman", "gruneisen_parameter": 0.14, "slope_cm-1_per_GPa": 0.4, "kinetic_energy_and_motion": "O 61%, Cr 25%"}, {"frequency_cm-1": 257, "symmetry": "Eu", "allowed_in": "infrared", "gruneisen_parameter": 0.3, "slope_cm-1_per_GPa": 0.9, "kinetic_energy_and_motion": "O 50%, Cr 38%"}, {"frequency_cm-1": 258, "symmetry": "Eg", "allowed_in": "Raman", "gruneisen_parameter": 0.28, "slope_cm-1_per_GPa": 0.9, "kinetic_energy_and_motion": "O 53%, Cr 35%"}, {"frequency_cm-1": 287, "symmetry": "Eu", "allowed_in": "infrared", "gruneisen_parameter": -0.19, "slope_cm-1_per_GPa": -0.6, "kinetic_energy_and_motion": "O 90%"}, {"frequency_cm-1": 288, "symmetry": "Eg", "allowed_in": "Raman", "gruneisen_parameter": -0.23, "slope_cm-1_per_GPa": -0.8, "kinetic_energy_and_motion": "O 93%"}, {"frequency_cm-1": 292, "symmetry": "B2u", "allowed_in": "neither Raman nor infrared", "gruneisen_parameter": 0.07, "slope_cm-1_per_GPa": 0.2, "kinetic_energy_and_motion": "O 94%"}, {"frequency_cm-1": 295, "symmetry": "Eu", "allowed_in": "infrared", "gruneisen_parameter": 0.13, "slope_cm-1_per_GPa": 0.5, "kinetic_energy_and_motion": "O 74%, Cr 21%"}, {"frequency_cm-1": 306, "symmetry": "Eg", "allowed_in": "Raman", "gruneisen_parameter": 0.42, "slope_cm-1_per_GPa": 1.5, "kinetic_energy_and_motion": "O 78%, Cr 16%"}, {"frequency_cm-1": 307, "symmetry": "Eu", "allowed_in": "infrared", "gruneisen_parameter": 0.56, "slope_cm-1_per_GPa": 2.0, "kinetic_energy_and_motion": "O 89%"}, {"frequency_cm-1": 310, "symmetry": "Eg", "allowed_in": "Raman", "gruneisen_parameter": 0.59, "slope_cm-1_per_GPa": 2.1, "kinetic_energy_and_motion": "O 89%"}, {"frequency_cm-1": 311, "symmetry": "B2g", "allowed_in": "Raman", "gruneisen_parameter": 0.32, "slope_cm-1_per_GPa": 1.2, "kinetic_energy_and_motion": "O 91%"}, {"frequency_cm-1": 312, "symmetry": "B1u", "allowed_in": "neither Raman nor infrared", "gruneisen_parameter": 0.5, "slope_cm-1_per_GPa": 1.8, "kinetic_energy_and_motion": "O 96%"}, {"frequency_cm-1": 315, "symmetry": "B1g", "allowed_in": "Raman", "gruneisen_parameter": 0.59, "slope_cm-1_per_GPa": 2.2, "kinetic_energy_and_motion": "O 96%"}, {"frequency_cm-1": 333, "symmetry": "Eu", "allowed_in": "infrared", "gruneisen_parameter": 0.27, "slope_cm-1_per_GPa": 1.1, "kinetic_energy_and_motion": "O 81%"}, {"frequency_cm-1": 334, "symmetry": "B2u", "allowed_in": "neither Raman nor infrared", "gruneisen_parameter": 0.14, "slope_cm-1_per_GPa": 0.5, "kinetic_energy_and_motion": "Si 61%, O 39%"}, {"frequency_cm-1": 336, "symmetry": "B2g", "allowed_in": "Raman", "gruneisen_parameter": 0.24, "slope_cm-1_per_GPa": 0.9, "kinetic_energy_and_motion": "Si 57%, O 42%"}, {"frequency_cm-1": 336, "symmetry": "Eg", "allowed_in": "Raman", "gruneisen_parameter": 0.32, "slope_cm-1_per_GPa": 1.3, "kinetic_energy_and_motion": "O 81%"}, {"frequency_cm-1": 341, "symmetry": "A1g", "allowed_in": "Raman", "gruneisen_parameter": 0.43, "slope_cm-1_per_GPa": 1.7, "kinetic_energy_and_motion": "O 89%"}, {"frequency_cm-1": 343, "symmetry": "A1u", "allowed_in": "neither Raman nor infrared", "gruneisen_parameter": 0.44, "slope_cm-1_per_GPa": 1.8, "kinetic_energy_and_motion": "O 90%"}, {"frequency_cm-1": 355, "symmetry": "A2u", "allowed_in": "infrared", "gruneisen_parameter": 0.08, "slope_cm-1_per_GPa": 0.3, "kinetic_energy_and_motion": "O 55%, Si 44%"}, {"frequency_cm-1": 361, "symmetry": "A2g", "allowed_in": "neither Raman nor infrared", "gruneisen_parameter": 0.17, "slope_cm-1_per_GPa": 0.7, "kinetic_energy_and_motion": "O 56%, Si 43%"}, {"frequency_cm-1": 364, "symmetry": "B1g", "allowed_in": "Raman", "gruneisen_parameter": 0.36, "slope_cm-1_per_GPa": 1.5, "kinetic_energy_and_motion": "O 85%, Si 15%"}, {"frequency_cm-1": 369, "symmetry": "A1u", "allowed_in": "neither Raman nor infrared", "gruneisen_parameter": 0.17, "slope_cm-1_per_GPa": 0.7, "kinetic_energy_and_motion": "O 69%, Si 28%"}, {"frequency_cm-1": 371, "symmetry": "A1g", "allowed_in": "Raman", "gruneisen_parameter": 0.2, "slope_cm-1_per_GPa": 0.9, "kinetic_energy_and_motion": "O 72%, Si 27%"}, {"frequency_cm-1": 372, "symmetry": "B1u", "allowed_in": "neither Raman nor infrared", "gruneisen_parameter": 0.23, "slope_cm-1_per_GPa": 1.0, "kinetic_energy_and_motion": "O 76%, Si 24%"}, {"frequency_cm-1": 383, "symmetry": "B1u", "allowed_in": "neither Raman nor infrared", "gruneisen_parameter": -0.1, "slope_cm-1_per_GPa": -0.5, "kinetic_energy_and_motion": "O 64%, Si 36%"}, {"frequency_cm-1": 383, "symmetry": "B1g", "allowed_in": "Raman", "gruneisen_parameter": -0.12, "slope_cm-1_per_GPa": -0.6, "kinetic_energy_and_motion": "O 65%, Si 35%"}, {"frequency_cm-1": 385, "symmetry": "Eu", "allowed_in": "infrared", "gruneisen_parameter": 0.63, "slope_cm-1_per_GPa": 2.9, "kinetic_energy_and_motion": "O 76%"}, {"frequency_cm-1": 388, "symmetry": "Eg", "allowed_in": "Raman", "gruneisen_parameter": 0.63, "slope_cm-1_per_GPa": 2.9, "kinetic_energy_and_motion": "O 75%"}, {"frequency_cm-1": 403, "symmetry": "B2g", "allowed_in": "Raman", "gruneisen_parameter": 1.1, "slope_cm-1_per_GPa": 5.2, "kinetic_energy_and_motion": "O 88%"}, {"frequency_cm-1": 405, "symmetry": "B2u", "allowed_in": "neither Raman nor infrared", "gruneisen_parameter": 0.55, "slope_cm-1_per_GPa": 2.6, "kinetic_energy_and_motion": "O 94%"}, {"frequency_cm-1": 410, "symmetry": "B2g", "allowed_in": "Raman", "gruneisen_parameter": 0.33, "slope_cm-1_per_GPa": 1.6, "kinetic_energy_and_motion": "O 99%"}, {"frequency_cm-1": 412, "symmetry": "Eu", "allowed_in": "infrared", "gruneisen_parameter": 0.51, "slope_cm-1_per_GPa": 2.5, "kinetic_energy_and_motion": "O 79%"}, {"frequency_cm-1": 412, "symmetry": "Eg", "allowed_in": "Raman", "gruneisen_parameter": 0.46, "slope_cm-1_per_GPa": 2.2, "kinetic_energy_and_motion": "O 78%, Si 15%"}, {"frequency_cm-1": 415, "symmetry": "A1u", "allowed_in": "neither Raman nor infrared", "gruneisen_parameter": 0.24, "slope_cm-1_per_GPa": 1.2, "kinetic_energy_and_motion": "O 64%, Si 35%"}, {"frequency_cm-1": 416, "symmetry": "A2u", "allowed_in": "infrared", "gruneisen_parameter": 0.0, "slope_cm-1_per_GPa": 0.0, "kinetic_energy_and_motion": "O 88%"}, {"frequency_cm-1": 417, "symmetry": "A1g", "allowed_in": "Raman", "gruneisen_parameter": 0.25, "slope_cm-1_per_GPa": 1.2, "kinetic_energy_and_motion": "O 64%, Si 36%"}, {"frequency_cm-1": 419, "symmetry": "A2g", "allowed_in": "neither Raman nor infrared", "gruneisen_parameter": 0.08, "slope_cm-1_per_GPa": 0.4, "kinetic_energy_and_motion": "O 90%"}, {"frequency_cm-1": 423, "symmetry": "Eu", "allowed_in": "infrared", "gruneisen_parameter": 0.1, "slope_cm-1_per_GPa": 0.5, "kinetic_energy_and_motion": "O 69%, Si 27%"}, {"frequency_cm-1": 427, "symmetry": "Eg", "allowed_in": "Raman", "gruneisen_parameter": 0.17, "slope_cm-1_per_GPa": 0.9, "kinetic_energy_and_motion": "O 71%, Si 25%"}, {"frequency_cm-1": 428, "symmetry": "B2u", "allowed_in": "neither Raman nor infrared", "gruneisen_parameter": 0.81, "slope_cm-1_per_GPa": 4.1, "kinetic_energy_and_motion": "O 91%"}, {"frequency_cm-1": 451, "symmetry": "A1g", "allowed_in": "Raman", "gruneisen_parameter": 0.51, "slope_cm-1_per_GPa": 2.7, "kinetic_energy_and_motion": "O 92%"}, {"frequency_cm-1": 455, "symmetry": "A1u", "allowed_in": "neither Raman nor infrared", "gruneisen_parameter": 0.54, "slope_cm-1_per_GPa": 2.9, "kinetic_energy_and_motion": "O 92%"}, {"frequency_cm-1": 463, "symmetry": "Eu", "allowed_in": "infrared", "gruneisen_parameter": 0.52, "slope_cm-1_per_GPa": 2.8, "kinetic_energy_and_motion": "O 57%, Si 31%"}, {"frequency_cm-1": 464, "symmetry": "B1g", "allowed_in": "Raman", "gruneisen_parameter": 0.78, "slope_cm-1_per_GPa": 4.3, "kinetic_energy_and_motion": "O 72%, Si 28%"}, {"frequency_cm-1": 466, "symmetry": "B1u", "allowed_in": "neither Raman nor infrared", "gruneisen_parameter": 0.74, "slope_cm-1_per_GPa": 4.1, "kinetic_energy_and_motion": "O 75%, Si 25%"}, {"frequency_cm-1": 466, "symmetry": "Eg", "allowed_in": "Raman", "gruneisen_parameter": 0.55, "slope_cm-1_per_GPa": 3.0, "kinetic_energy_and_motion": "O 57%, Si 31%"}, {"frequency_cm-1": 467, "symmetry": "A2g", "allowed_in": "neither Raman nor infrared", "gruneisen_parameter": 0.66, "slope_cm-1_per_GPa": 3.6, "kinetic_energy_and_motion": "O 89%"}, {"frequency_cm-1": 468, "symmetry": "A2u", "allowed_in": "infrared", "gruneisen_parameter": 0.71, "slope_cm-1_per_GPa": 3.9, "kinetic_energy_and_motion": "O 87%"}, {"frequency_cm-1": 517, "symmetry": "Eu", "allowed_in": "infrared", "gruneisen_parameter": 0.72, "slope_cm-1_per_GPa": 4.4, "kinetic_energy_and_motion": "O 56%, Si 27%, Cr 17%"}, {"frequency_cm-1": 529, "symmetry": "Eg", "allowed_in": "Raman", "gruneisen_parameter": 0.83, "slope_cm-1_per_GPa": 5.2, "kinetic_energy_and_motion": "O 57%, Si 25%, Cr 18%"}, {"frequency_cm-1": 532, "symmetry": "A2u", "allowed_in": "infrared", "gruneisen_parameter": 0.27, "slope_cm-1_per_GPa": 1.7, "kinetic_energy_and_motion": "O 72%, Si 27%"}, {"frequency_cm-1": 548, "symmetry": "A1u", "allowed_in": "neither Raman nor infrared", "gruneisen_parameter": 0.46, "slope_cm-1_per_GPa": 3.0, "kinetic_energy_and_motion": "O 56%, Si 44%"}, {"frequency_cm-1": 554, "symmetry": "A1g", "allowed_in": "Raman", "gruneisen_parameter": 0.53, "slope_cm-1_per_GPa": 3.5, "kinetic_energy_and_motion": "O 58%, Si 42%"}, {"frequency_cm-1": 563, "symmetry": "A2g", "allowed_in": "neither Raman nor infrared", "gruneisen_parameter": 0.39, "slope_cm-1_per_GPa": 2.6, "kinetic_energy_and_motion": "O 57%, Si 43%"}, {"frequency_cm-1": 572, "symmetry": "A2u", "allowed_in": "infrared", "gruneisen_parameter": 0.17, "slope_cm-1_per_GPa": 1.2, "kinetic_energy_and_motion": "Si 61%, O 39%"}, {"frequency_cm-1": 593, "symmetry": "Eu", "allowed_in": "infrared", "gruneisen_parameter": 0.58, "slope_cm-1_per_GPa": 4.1, "kinetic_energy_and_motion": "Si 59%, O 35%"}, {"frequency_cm-1": 595, "symmetry": "Eg", "allowed_in": "Raman", "gruneisen_parameter": 0.63, "slope_cm-1_per_GPa": 4.4, "kinetic_energy_and_motion": "Si 58%, O 35%"}, {"frequency_cm-1": 600, "symmetry": "A2g", "allowed_in": "neither Raman nor infrared", "gruneisen_parameter": 0.24, "slope_cm-1_per_GPa": 1.7, "kinetic_energy_and_motion": "O 62%, Si 38%"}, {"frequency_cm-1": 653, "symmetry": "Eu", "allowed_in": "infrared", "gruneisen_parameter": 0.39, "slope_cm-1_per_GPa": 3.0, "kinetic_energy_and_motion": "Si 71%, O 28%"}, {"frequency_cm-1": 654, "symmetry": "Eg", "allowed_in": "Raman", "gruneisen_parameter": 0.39, "slope_cm-1_per_GPa": 3.0, "kinetic_energy_and_motion": "Si 71%, O 28%"}, {"frequency_cm-1": 659, "symmetry": "B2u", "allowed_in": "neither Raman nor infrared", "gruneisen_parameter": 0.37, "slope_cm-1_per_GPa": 2.9, "kinetic_energy_and_motion": "Si 76%, O 24%"}, {"frequency_cm-1": 660, "symmetry": "B2g", "allowed_in": "Raman", "gruneisen_parameter": 0.38, "slope_cm-1_per_GPa": 3.0, "kinetic_energy_and_motion": "Si 75%, O 25%"}, {"frequency_cm-1": 750, "symmetry": "Eu", "allowed_in": "infrared", "gruneisen_parameter": 0.33, "slope_cm-1_per_GPa": 2.9, "kinetic_energy_and_motion": "Si 89%"}, {"frequency_cm-1": 751, "symmetry": "Eg", "allowed_in": "Raman", "gruneisen_parameter": 0.33, "slope_cm-1_per_GPa": 3.0, "kinetic_energy_and_motion": "Si 88%"}, {"frequency_cm-1": 752, "symmetry": "B1g", "allowed_in": "Raman", "gruneisen_parameter": 0.37, "slope_cm-1_per_GPa": 3.3, "kinetic_energy_and_motion": "Si 85%; stretches Si–O"}, {"frequency_cm-1": 765, "symmetry": "B1u", "allowed_in": "neither Raman nor infrared", "gruneisen_parameter": 0.44, "slope_cm-1_per_GPa": 4.0, "kinetic_energy_and_motion": "Si 82%, O 18%; stretches Si–O"}, {"frequency_cm-1": 765, "symmetry": "B2g", "allowed_in": "Raman", "gruneisen_parameter": 0.35, "slope_cm-1_per_GPa": 3.2, "kinetic_energy_and_motion": "Si 83%, O 17%; stretches Si–O"}, {"frequency_cm-1": 777, "symmetry": "A1g", "allowed_in": "Raman", "gruneisen_parameter": 0.28, "slope_cm-1_per_GPa": 2.6, "kinetic_energy_and_motion": "Si 84%, O 16%"}, {"frequency_cm-1": 777, "symmetry": "B2u", "allowed_in": "neither Raman nor infrared", "gruneisen_parameter": 0.42, "slope_cm-1_per_GPa": 3.9, "kinetic_energy_and_motion": "Si 80%, O 20%; stretches Si–O"}, {"frequency_cm-1": 787, "symmetry": "A1u", "allowed_in": "neither Raman nor infrared", "gruneisen_parameter": 0.33, "slope_cm-1_per_GPa": 3.1, "kinetic_energy_and_motion": "Si 84%, O 16%"}, {"frequency_cm-1": 990, "symmetry": "B1g", "allowed_in": "Raman", "gruneisen_parameter": 0.65, "slope_cm-1_per_GPa": 7.6, "kinetic_energy_and_motion": "O 73%, Si 27%; stretches Si–O"}, {"frequency_cm-1": 991, "symmetry": "B1u", "allowed_in": "neither Raman nor infrared", "gruneisen_parameter": 0.65, "slope_cm-1_per_GPa": 7.6, "kinetic_energy_and_motion": "O 73%, Si 27%; stretches Si–O"}, {"frequency_cm-1": 1006, "symmetry": "Eu", "allowed_in": "infrared", "gruneisen_parameter": 0.63, "slope_cm-1_per_GPa": 7.4, "kinetic_energy_and_motion": "O 64%, Si 36%; stretches Si–O"}, {"frequency_cm-1": 1006, "symmetry": "Eg", "allowed_in": "Raman", "gruneisen_parameter": 0.61, "slope_cm-1_per_GPa": 7.3, "kinetic_energy_and_motion": "O 64%, Si 36%; stretches Si–O"}, {"frequency_cm-1": 1011, "symmetry": "B2u", "allowed_in": "neither Raman nor infrared", "gruneisen_parameter": 0.65, "slope_cm-1_per_GPa": 7.7, "kinetic_energy_and_motion": "O 61%, Si 39%; stretches Si–O"}, {"frequency_cm-1": 1012, "symmetry": "B2g", "allowed_in": "Raman", "gruneisen_parameter": 0.66, "slope_cm-1_per_GPa": 7.8, "kinetic_energy_and_motion": "O 61%, Si 39%; stretches Si–O"}, {"frequency_cm-1": 1016, "symmetry": "Eu", "allowed_in": "infrared", "gruneisen_parameter": 0.63, "slope_cm-1_per_GPa": 7.6, "kinetic_energy_and_motion": "O 61%, Si 39%; stretches Si–O"}, {"frequency_cm-1": 1018, "symmetry": "Eg", "allowed_in": "Raman", "gruneisen_parameter": 0.63, "slope_cm-1_per_GPa": 7.5, "kinetic_energy_and_motion": "O 60%, Si 40%; stretches Si–O"}, {"frequency_cm-1": 1029, "symmetry": "A2u", "allowed_in": "infrared", "gruneisen_parameter": 0.67, "slope_cm-1_per_GPa": 8.2, "kinetic_energy_and_motion": "O 79%, Si 21%; stretches Si–O"}, {"frequency_cm-1": 1030, "symmetry": "A2g", "allowed_in": "neither Raman nor infrared", "gruneisen_parameter": 0.67, "slope_cm-1_per_GPa": 8.1, "kinetic_energy_and_motion": "O 79%, Si 21%; stretches Si–O"}, {"frequency_cm-1": 1031, "symmetry": "A1g", "allowed_in": "Raman", "gruneisen_parameter": 0.68, "slope_cm-1_per_GPa": 8.2, "kinetic_energy_and_motion": "O 79%, Si 21%; stretches Si–O"}, {"frequency_cm-1": 1031, "symmetry": "A1u", "allowed_in": "neither Raman nor infrared", "gruneisen_parameter": 0.68, "slope_cm-1_per_GPa": 8.3, "kinetic_energy_and_motion": "O 79%, Si 21%; stretches Si–O"}, {"frequency_cm-1": 1059, "symmetry": "Eg", "allowed_in": "Raman", "gruneisen_parameter": 0.65, "slope_cm-1_per_GPa": 8.1, "kinetic_energy_and_motion": "O 80%, Si 20%; stretches Si–O"}, {"frequency_cm-1": 1059, "symmetry": "Eu", "allowed_in": "infrared", "gruneisen_parameter": 0.65, "slope_cm-1_per_GPa": 8.1, "kinetic_energy_and_motion": "O 80%, Si 20%; stretches Si–O"}, {"frequency_cm-1": 1062, "symmetry": "B1g", "allowed_in": "Raman", "gruneisen_parameter": 0.61, "slope_cm-1_per_GPa": 7.6, "kinetic_energy_and_motion": "O 82%, Si 18%; stretches Si–O"}, {"frequency_cm-1": 1062, "symmetry": "B1u", "allowed_in": "neither Raman nor infrared", "gruneisen_parameter": 0.61, "slope_cm-1_per_GPa": 7.6, "kinetic_energy_and_motion": "O 82%, Si 18%; stretches Si–O"}, {"frequency_cm-1": 1081, "symmetry": "A2g", "allowed_in": "neither Raman nor infrared", "gruneisen_parameter": 0.55, "slope_cm-1_per_GPa": 7.0, "kinetic_energy_and_motion": "O 67%, Si 33%; stretches Si–O"}, {"frequency_cm-1": 1082, "symmetry": "A2u", "allowed_in": "infrared", "gruneisen_parameter": 0.62, "slope_cm-1_per_GPa": 8.0, "kinetic_energy_and_motion": "O 64%, Si 36%; stretches Si–O"}, {"frequency_cm-1": 1092, "symmetry": "A1g", "allowed_in": "Raman", "gruneisen_parameter": 0.57, "slope_cm-1_per_GPa": 7.4, "kinetic_energy_and_motion": "O 61%, Si 39%; stretches Si–O"}, {"frequency_cm-1": 1101, "symmetry": "A1u", "allowed_in": "neither Raman nor infrared", "gruneisen_parameter": 0.59, "slope_cm-1_per_GPa": 7.7, "kinetic_energy_and_motion": "O 62%, Si 38%; stretches Si–O"}, {"frequency_cm-1": 1113, "symmetry": "Eu", "allowed_in": "infrared", "gruneisen_parameter": 0.54, "slope_cm-1_per_GPa": 7.1, "kinetic_energy_and_motion": "O 80%, Si 19%; stretches Si–O"}, {"frequency_cm-1": 1115, "symmetry": "Eg", "allowed_in": "Raman", "gruneisen_parameter": 0.55, "slope_cm-1_per_GPa": 7.2, "kinetic_energy_and_motion": "O 81%, Si 19%; stretches Si–O"}, {"frequency_cm-1": 1117, "symmetry": "B2u", "allowed_in": "neither Raman nor infrared", "gruneisen_parameter": 0.5, "slope_cm-1_per_GPa": 6.5, "kinetic_energy_and_motion": "O 85%; stretches Si–O"}, {"frequency_cm-1": 1117, "symmetry": "B2g", "allowed_in": "Raman", "gruneisen_parameter": 0.5, "slope_cm-1_per_GPa": 6.6, "kinetic_energy_and_motion": "O 85%; stretches Si–O"}, {"frequency_cm-1": 1154, "symmetry": "B1u", "allowed_in": "neither Raman nor infrared", "gruneisen_parameter": 0.58, "slope_cm-1_per_GPa": 7.9, "kinetic_energy_and_motion": "O 86%; stretches Si–O"}, {"frequency_cm-1": 1155, "symmetry": "B1g", "allowed_in": "Raman", "gruneisen_parameter": 0.59, "slope_cm-1_per_GPa": 8.1, "kinetic_energy_and_motion": "O 85%; stretches Si–O"}, {"frequency_cm-1": 1171, "symmetry": "Eu", "allowed_in": "infrared", "gruneisen_parameter": 0.57, "slope_cm-1_per_GPa": 7.9, "kinetic_energy_and_motion": "O 84%, Si 16%; stretches Si–O"}, {"frequency_cm-1": 1176, "symmetry": "Eg", "allowed_in": "Raman", "gruneisen_parameter": 0.58, "slope_cm-1_per_GPa": 8.1, "kinetic_energy_and_motion": "O 83%, Si 17%; stretches Si–O"}, {"frequency_cm-1": 1199, "symmetry": "A2u", "allowed_in": "infrared", "gruneisen_parameter": 0.52, "slope_cm-1_per_GPa": 7.4, "kinetic_energy_and_motion": "O 80%, Si 20%; stretches Si–O"}, {"frequency_cm-1": 1281, "symmetry": "A2g", "allowed_in": "neither Raman nor infrared", "gruneisen_parameter": 0.53, "slope_cm-1_per_GPa": 8.1, "kinetic_energy_and_motion": "O 73%, Si 27%; stretches Si–O"}], "bulk_modulus_GPa": 85, "percent_change_of_axes_for_1_percent_of_volume": {"a": 0.15, "c": 0.7}}, "ground_state": {"method": "r²SCAN+U", "program": "dft", "energy_above_hull_meV_per_atom": 6, "magnetic_order": "antiferromagnetic", "kind_of_order_is_decided_in_this_method": false}, "notes_on_the_results": {"notes": ["The lines at 27, 35 and 38 cm⁻¹ would turn imaginary within the range of volume, so their slopes hold only close to the relaxed crystal.", "In its harmonic spectrum, by frozen waves, a mode at Γ or on the zone's boundary is too soft, beside the calculation's noise, to be sure of its frequency or that it's real.", "The remaining notes are on the crystal's structure and ground state.", "The magnetic order is undecided, since the lowest states are too close to rank with confidence.", "The gap depends on the order: in r²SCAN+U and on the same k-points, another state, with a net moment of 4.0 μB per formula unit, has a gap that is 0.21 eV narrower."]}, "run_times": {"this_property": ["r²SCAN+U relaxation in a fixed cell, 5 runs (64 atoms, 75 k-points, spin-polarised): from 97 s (1 step) to 5.6 min (5 steps) on 16 vCPUs (AMD EPYC), summing to 17 min.", "r²SCAN+U finite-difference Γ-point phonons with their ground state, 3 runs (64 atoms, 18 k-points, spin-polarised): 35 to 55 min each on 16 vCPUs (Intel Xeon), summing to 2.2 h.", "Together these used 40 vCPU-hours."]}}